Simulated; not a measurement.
{"formula": "TlVO(SO4)2", "space_group": "P2_12_12_1", "property": "point defect", "of": {"defect": "Ti on V's site"}, "method": {"name": "HSE06 supercell at one k-point, with the atoms held where r²SCAN left them after a search in PBEsol, and corrected for its size", "program": "VASP 6.6.1, with our DFT code for the band gap and the permittivities, and pydefect 0.10.1 for the correction"}, "notes": ["Charges from +1 to −1 were calculated, in a supercell of 104 atoms whose images lie 9.9 Å apart. There, at one mean-value k-point, away from Γ, VASP relaxed eleven defect structures with PBEsol, and then, with r²SCAN, the best at each charge that the defect held. A relaxation stops, often at its first step in the second functional, once it is predicted to gain under 4 meV more in the first or 8 meV in the second, and that gain is counted. One that runs out of steps may have up to 50 meV left. The size correction (after Kumagai and Oba) uses a static permittivity of 7.6 to 19.0 by axis.", "Where Ti has a partly filled d or f shell, its levels are less sure, since its structures and spins come from semilocal functionals, and a hybrid too can misplace such a shell.", "This Ti has no valence electron left to give once the defect's charge is −1, so at +1 the further holes are on the host's atoms. Only the nearest neighbours are listed, so longer bonds may be left out.", "In such a compound of Tl and V, HSE06's gap may be too wide as well as too narrow, and the levels' depths err with it.", "The remaining notes are on the crystal's structure and ground state.", "The gap in r²SCAN is typically 20 to 30% too narrow, by our tests."], "caution": "Some of these results are doubtful; see the notes after them.", "values": {"host_band_gap_eV": 2.72, "stable_charges": [1, -1], "further_charges_may_be_stable": true, "transition_levels": [{"charges": "+1/-1", "above_valence_band_eV": 1.22, "below_conduction_band_eV": 1.49}]}, "structure": {"cell": {"a": 4.945, "b": 8.846, "c": 16.95}, "sites": [["Tl", "4a", 0.2254, 0.0865, 0.4446], ["V", "4a", 0.2471, 0.1692, 0.1918], ["S", "4a", 0.2436, 0.3755, 0.9255], ["S", "4a", 0.2467, 0.7706, 0.1991], ["O", "4a", 0.0214, 0.1928, 0.2855], ["O", "4a", 0.026, 0.9156, 0.6116], ["O", "4a", 0.0463, 0.3327, 0.7383], ["O", "4a", 0.0533, 0.5866, 0.3601], ["O", "4a", 0.2079, 0.2327, 0.6151], ["O", "4a", 0.2138, 0.5176, 0.4889], ["O", "4a", 0.2437, 0.336, 0.163], ["O", "4a", 0.2409, 0.7821, 0.445], ["O", "4a", 0.2459, 0.0828, 0.7371]], "relaxed_in": "r²SCAN", "starting_structure": "a calculated one from the Materials Cloud three-dimensional crystals database, as copied in the data set Massive Atomic Diversity"}, "ground_state": {"method": "r²SCAN", "program": "our DFT code", "energy_above_hull_meV_per_atom": 0, "magnetic_order": "none"}, "notes_on_the_results": {"notes": ["VASP then ran HSE06 on three of the defect's structures and on the perfect cell, with the atoms held. Those are the states that were stable in r²SCAN or might become so, with any other spin that lay lowest in PBEsol but that neither of the two could hold, and the hybrid hasn't tested any other charge. The valence-band top is the perfect cell's highest level, moved by r²SCAN's step from its k-point to the true top, and the gap of 2.7 eV is HSE06's by our DFT code. These values leave out spin–orbit coupling, which hardly changes the ground state's gap.", "As the Fermi level rises through the gap, the defect's charge goes from +1 to −1. (+1/−1) lies 1.22 eV above the valence-band top and 1.49 eV below the conduction-band bottom. It takes more than one electron at once, but there the charge 0 lies 0.06 eV higher, so near that a negative U isn't shown.", "Counting from the valence-band top, the study from r²SCAN's energies, in the same gap, has (+1/−1) at 1.21 eV.", "At a charge of −1, it has 4 O at 1.67 to 2.00 Å, where V had 4 O at 1.55 to 1.92 Å, and 2 Tl atoms have moved 0.7 Å towards the defect's site. At a charge of +1, it has 5 O at 1.74 to 2.02 Å, where V had 5 O at 1.55 to 1.95 Å, and lies 0.3 Å off the site, and one Tl atom has moved 1.9 Å towards the defect's site.", "At a charge of −1, HSE06 leaves a force of 1.5 eV/Å, net of any in the perfect cell, on an atom, so that state might gain up to some tenths of an eV by relaxing."], "on_the_method": {"known_error": "Only two deep acceptors' levels were checked, which were 0.06 and 0.13 eV deeper than measured."}}, "run_times": {"this_property": ["Our DFT code, r²SCAN single point (52 atoms, 12 k-points): 31 s on 4 vCPUs (AMD EPYC).", "Our DFT code, r²SCAN single point (52 atoms, 60 k-points): 28 s on 16 vCPUs (AMD EPYC).", "Our DFT code, HSE06 single point with band energies (52 atoms, 18 k-points, bands at 2 k-points): 5.9 min on 32 vCPUs (AMD EPYC).", "Our DFT code, r²SCAN single point with band energies (52 atoms, 30 k-points, bands at 4 k-points): 21 s on 16 vCPUs (AMD EPYC).", "Our DFT code, r²SCAN DFPT Γ-point phonons, permittivity and Born charges with their ground state (52 atoms, 24 k-points, further k-points of its own for the field's response): 8.4 min on 16 vCPUs (AMD EPYC).", "Our DFT code, r²SCAN DFPT Γ-point phonons with their ground state (52 atoms, 80 k-points): 15 min on 16 vCPUs (AMD EPYC).", "pydefect, finite-size charge corrections, 11 runs: 2 to 4 s each on 4 vCPUs, summing to 33 s.", "Its runs, timed or not, include those on the perfect crystal, and the semilocal search for the defect's structures."]}}